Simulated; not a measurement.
{"formula": "Y3Ag", "space_group": "Pnma", "property": "optical response and colour of a metal", "method": {"name": "r²SCAN", "program": "dft", "known_error": "In our tests on 21 metals, its reflectance near 633 nm missed the measured one by 4 percentage points in the median, but by 19 to 28 in copper, TiN and AuAl₂, and in an earlier test by 38 in VN."}, "notes": ["The spectrum is that of independent particles, without local fields or spin–orbit coupling. The free electrons' damping isn't calculated, but taken as 0.1 eV. The transitions between bands are smeared by 0.1 eV, and their lifetimes, which would smooth peaks and dips, are left out.", "A reflectance is a flat surface's at normal incidence, and the colour is that of its mirror reflection in daylight. They and ε are means over polarisations. The film is free-standing and has that mean ε, and the sunlight is AM1.5G. The sphere is far smaller than the wavelength, and a value for a range is a mean over photon energy.", "r²SCAN puts the filled d bands of Ag too high, so any transitions from them begin too low, in a true metal by some tenths of an eV.", "The lowest plasmon is taken as the first energy at which ε₁ rises through zero with an ε₂ under 2, or under 5 if that zero is sharp. The strongest peak of energy loss can lie far higher. Over 8 eV ε₁ often grazes zero, so the plasmon can be many eV wide, and another zero could have counted. Its energy hasn't been tested against measurement."], "structure": {"cell": {"a": 6.992, "b": 9.898, "c": 6.729}, "sites": [["Y", "4c", 0.0109, 0.25, 0.1169], ["Y", "8d", 0.1997, 0.0547, 0.6994], ["Ag", "4c", 0.4235, 0.25, 0.963]], "relaxed_in": "r²SCAN", "starting_structure": "a calculated one, made by putting other elements into a structure from the Materials Project or the Crystallography Open Database and relaxing it with the learned potential PET-OMat"}, "values": {"unscreened_plasma_energy_of_free_electrons_eV": 1.35, "polarisation_of_plasmon_and_onset": "none, as they are those of the mean ε", "lowest_plasmon_eV": 11.77, "interband_onset_eV": null, "reflectance_percent": {"450 nm": 56, "550 nm": 57, "633 nm": 57, "650 nm": 57}, "permittivity_at_633_nm": {"ε1": -3.4, "ε2": 20}, "interband_ε2": {"0.5 eV": 48, "0.75 eV": 35, "1 eV": 32, "1.25 eV": 30, "1.5 eV": 25, "2 eV": 19, "3 eV": 7.2, "5 eV": 3.6}, "plasmonic_quality_−ε1/ε2_at_633_nm": 0.17, "colour_CIELAB": {"L*": 80, "a*": -1, "b*": 1, "C*": 2}, "sunlight_absorbed_by_an_opaque_piece_percent": 44, "daylight_through_a_10_nm_film_percent": 26, "width_of_hyperbolic_range_eV": 0.0, "absorption_of_a_small_sphere_in_water_um2_per_um3": {"400 to 700 nm": 22, "700 to 1350 nm": 5.2}, "mean_interband_ε2_from_800_to_2500_nm": 33}, "ground_state": {"method": "r²SCAN", "program": "dft", "energy_above_hull_meV_per_atom": 33, "magnetic_order": "none"}, "notes_on_the_results": {"notes": ["The free electrons' plasma energy is 1.35 eV (1.4 along a, 1.3 along b and 1.3 along c). The mean ε₁ first rises through zero at 5.16 eV, but with an ε₂ of 3.8 that is too damped to count as a plasmon. With such a loss a zero counts only if its width is under a fifth of its energy, and this one's width is more than that energy. The lowest zero that is sharp, or has little loss, is the plasmon at 11.77 eV.", "Up to 8 eV, the mean ε₂ of the transitions between bands has a local peak of 4.9 at 7.1 eV. It is already over 1 at 0.3 eV, the lowest energy that is looked at, so no onset is given. A clear window, in which it stays under 1 just above the plasmon, is looked for only where the plasmon lies under 5 eV.", "At 633 nm, depending on the polarisation, it reflects 59% along a, 60% along b and 53% along c, a contrast of 7 points.", "Between 0.5 and 5 eV, a small sphere of it in water absorbs with its most prominent peak at 4.44 eV, where its cross-section for each volume is 94 μm² per μm³ and ε is −1.5 + 3.8i for the polarisation that absorbs most. The sphere's plasmon needs ε₁ near −3.5 and a small ε₂.", "From 5.05 eV to 5.67 eV, ε₁ is negative for one polarisation and positive for another, and that is the widest of several such stretches. But to count as hyperbolic it has to be larger in size than ε₂ in both, and no such range is 0.05 eV wide. Within that stretch it comes nearest at 5.36 eV, where ε is −0.71 + 4.2i along a, 0.60 + 3.8i along b and −0.39 + 4.0i along c."]}, "run_times": {"this_property": ["r²SCAN single point with independent-particle optics (16 atoms, 150 k-points, 75-point k-mesh for the optics, 291 bands, k·p interpolation between the k-points): 67 s on 16 vCPUs (Intel Xeon)."]}}